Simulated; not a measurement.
{"formula": "C24H20BRb", "space_group": "I-42m", "property": "point defect", "of": {"defect": "C vacancy", "site": ["C", "8i", 0.2096, 0.2096, 0.1164]}, "method": {"name": "r²SCAN+rVV10 supercell at one k-point, searched from several starting structures in PBEsol, corrected for its size, and set against HSE06's band edges", "program": "VASP 6.6.1, with our DFT code for the band edges and the permittivity, and pydefect 0.10.1 for the correction"}, "notes": ["Charges from +2 to −2 were calculated, in a supercell of 92 atoms whose images lie 8.7 Å apart. There, at one mean-value k-point, away from Γ, VASP relaxed 13 defect structures with PBEsol, and then, with r²SCAN+rVV10, the best at each charge that the defect held. A relaxation stops, often at its first step in the second functional, once it is predicted to gain under 4 meV more in the first or 8 meV in the second, and that gain is counted. One that runs out of steps may have up to 50 meV left. The size correction (after Kumagai and Oba) uses a static permittivity of 2.9 to 3.0 by axis. Of three sites it is on the one that is lowest at a charge of 0, by 0.11 and 1.11 eV in PBEsol. Its other charges were started only there, and on another site its levels may differ. Of the four sites that C has, only three were calculated.", "Only the nearest neighbours are listed, so longer bonds may be left out.", "The remaining notes are on the crystal's structure and ground state.", "The gap in r²SCAN+rVV10 is typically 20 to 30% too narrow, by our tests."], "caution": "Some of these results are doubtful; see the notes after them.", "structure": {"cell": {"a": 11.008, "c": 7.984}, "sites": [["Rb", "2a", 0, 0, 0], ["B", "2b", 0, 0, 0.5], ["C", "8i", 0.0824, 0.0824, 0.3729], ["C", "8i", 0.2096, 0.2096, 0.1164], ["C", "16j", 0.0395, 0.1926, 0.3065], ["C", "16j", 0.1014, 0.2554, 0.1812], ["H", "8i", 0.2571, 0.2571, 0.0168], ["H", "16j", 0.0459, 0.2292, 0.6482], ["H", "16j", 0.0644, 0.3398, 0.1328]], "relaxed_in": "r²SCAN+rVV10", "starting_structure": "a measured one from the Crystallography Open Database"}, "values": {"stable_charges": null, "transition_levels": null, "formation_energy_with_fermi_level_at_valence_band_top_eV": null, "formation_energy_with_fermi_level_in_mid_gap_eV": null}, "ground_state": {"method": "r²SCAN+rVV10", "program": "our DFT code", "energy_above_hull_meV_per_atom": 133, "magnetic_order": "none"}, "notes_on_the_results": {"notes": ["The band edges are HSE06's, by our DFT code, 4.7 eV apart. Aligned by the mean electrostatic potential, HSE06's valence-band top lies 0.38 eV below r²SCAN+rVV10's, and its conduction-band bottom 0.38 eV above r²SCAN+rVV10's, whose gap is 3.97 eV with the supercell's settings. Unless it is said below, a deep level stays put while those edges move, so its depth changes by that edge's shift.", "The defect's levels aren't settled, since at a charge of +2 the whole cell rearranged. Started from the same rearrangement, the perfect supercell gains nothing that matters in PBEsol, so the rearrangement is the defect's own, and reaches too far for this cell.", "The study goes on without counting those runs of the defect, so none of the numbers below is settled. That leaves no calculated state at a charge of +2, though one there may be stable. It may lie far lower, so any formation energy below may be far too high, and any charge beyond those that were calculated is a guess. The states that are counted give no level in the gap.", "At a charge of 0, one H atom nearby moves 1.8 Å, and then has 1 C at 1.10 Å, while one other H atom moves 1.5 Å, and 3 atoms have between them formed 1 C–H bond of 1.10 Å and 1 C–C bond of 1.50 Å.", "Formation energy, not settled: 0.78 eV with the Fermi level in mid-gap (0.78 eV at the valence-band top and 0.78 eV at the conduction-band bottom), with a chemical potential, counted from the element at 0 K, of 0.00 eV for C, in equilibrium with elemental C and solid CH₄ from the Materials Project. By these energies the crystal can't form from H₂ at 1000 K and 1 bar (−0.71 eV for H), so, of the growths that its competing phases allow, the one that needs the least of that gas is taken, whether or not it is the best. These energies put the crystal 133 meV per atom above its competing phases of other formulas, so it is taken as level with them, which narrows the chemical potentials' range or fixes them.", "At a charge of +2 at least one starting structure didn't settle, or rearranged the whole cell, and is left out.", "These further numbers aren't settled. A state at a charge of +2 isn't counted, since the whole cell rearranged. If it is counted, then by r²SCAN+rVV10's own states, at +2, +1, 0, −1 and −2, (+2/0) lies 0.30 eV above the valence-band top."], "on_the_method": {"known_error": "This sort of defect wasn't checked systematically, but donors' levels deeper than 0.1 eV were 0.4 eV from measured ones on average, and anion vacancies' 0.6 eV; formation energies were 0.5 eV off for Schottky and Frenkel pairs, nearly all in halides, and a like calculation of neutral oxygen vacancies was 0.8 eV off."}}, "run_times": {"this_property": ["Our DFT code, r²SCAN single point (46 atoms, 3×3×3 k-mesh): 15 s on 4 vCPUs (AMD EPYC).", "Our DFT code, r²SCAN single point (46 atoms, 96 k-points): 13 s on 16 vCPUs (AMD EPYC).", "Our DFT code, r²SCAN single point with band energies, 2 runs (46 atoms, 3×3×3 k-mesh): 12 s (bands at 32 k-points) and 20 s (bands at 42 k-points) on 16 vCPUs (AMD EPYC).", "Our DFT code, HSE06 single point with band energies (46 atoms, 3×3×3 k-mesh, bands at 3 k-points): 1.9 min on 16 vCPUs (AMD EPYC).", "Our DFT code, r²SCAN single point with band energies (46 atoms, 45 k-points, bands at 4 k-points): 9 s on 16 vCPUs (AMD EPYC).", "Our DFT code, r²SCAN DFPT Γ-point phonons, permittivity and Born charges with their ground state (46 atoms, 3×3×3 k-mesh, further k-points of its own for the field's response): 68 s on 16 vCPUs (AMD EPYC).", "pydefect, finite-size charge corrections, 14 runs: 2 to 4 s each on 4 vCPUs, summing to 37 s.", "Its runs, timed or not, include those on the perfect crystal, and any on an element, but not those behind its hull of competing phases."]}}